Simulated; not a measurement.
{"guest": "Si", "face": "RhAl(110)", "about": "Si in place of Al, from the face inwards. That bears on whether it gathers at the face of a growing film of RhAl, or is buried in it. The face was cut from the crystal with a = 2.99 Å, with Al and Rh outermost.", "method": "Plane-wave PAW DFT in VASP 6.6.1, with its usual datasets at 450 eV. rev-vdW-DF2 made the structures, from the proposals of the learned potential PET-MAD. RPBE, BEEF-vdW and r²SCAN+rVV10 are single points on those, with all lengths scaled to each one's own lattice. The face is an ideal one, in a small cell with no other defect, and energies are electronic unless they say otherwise. The slab is Al36Rh36, 10.7 Å thick with its lowest 24 atoms held, in a cell of 0.76 nm² by 24.1 Å. Its k-mesh is 3×3 for structures and 4×4 shifted for energies, which are extrapolated from a Gaussian smearing of 0.2 eV, and have a dipole correction. The slab's runs have no spin, and each state was tested for a magnet from one start in rev-vdW-DF2. Against rev-vdW-DF2's, lengths are +1.1% in RPBE, +0.7% in BEEF-vdW, -0.5% in r²SCAN+rVV10. The guest is counted from solid Si, and the atom that it replaces from solid Al, which needn't be in equilibrium with this compound.", "search": "One Al atom was replaced in each of 3 of its planes. At each site, PET-MAD relaxed 32 starts up to 1.5 Å off the site, and DFT the lowest one or two that stayed within 2.4 Å of it and left the other atoms on theirs. Any structure in which whole planes of the film had slid was set aside, even if lower, since these values are for the unfaulted film. The guest may be lower between the atoms, on top of the face, or where a neighbour has filled the site, none of which is sought here, and nor is any barrier.", "known_errors": ["Our check against measurements, mostly quoted ones, had only lone atoms in pure metals, with no halogen and only two on a lattice site. It added the interstitials' zero-point energies. For the deepest H's energy against the enthalpy of solution in the bulk, in 14 cases (H), rev-vdW-DF2 was off by a mean 0.11 eV (24% of their mean size), and by 21% in the changes between them, which met our mark. The first figure is 42% in RPBE, 52% in BEEF-vdW and 23% in r²SCAN+rVV10. For the face's state against the deepest, beside the enthalpy of segregation, in 15 cases (C, S, Si and H), rev-vdW-DF2 was off by a mean 0.29 eV (23% of their mean size), and by 56% in the changes between them, which missed our mark. The first figure is 25% in RPBE, 25% in BEEF-vdW and 30% in r²SCAN+rVV10. Those on a lattice site were off by 0.70 eV (50%) and 0.75 eV (79%), against measurements that we had marked beforehand as weak.", "In random samples, the differences between a case's states and tops moved by a mean 0.01 eV (1% of their mean size) and at most 0.10 eV, in 174 cases, with two more k-points each way in rev-vdW-DF2. Lone atoms' formation energies then moved by a mean 0.01 eV (1% of their mean size) and at most 0.14 eV, in 171 cases. The Bader charges' grid wasn't tested.", "Our DFT code, a second code with its own datasets, differed on the energies between states and tops by a mean 0.02 eV (1% of their mean size) and at most 0.14 eV, in 122 cases, and in r²SCAN+rVV10 by a mean 0.02 eV (1% of their mean size) and at most 0.15 eV, in 122 cases. It didn't repeat the formation energies.", "On lattice sites, a larger slab moved those differences in rev-vdW-DF2 by a mean 0.11 eV (13% of their mean size) and at most 0.53 eV, in 18 cases, and the formation energies by a mean 0.09 eV (5% of their mean size) and at most 0.59 eV, in 20 cases.", "Between the atoms, a larger slab moved those differences in rev-vdW-DF2 by a mean 0.08 eV (4% of their mean size) and at most 0.37 eV, in 9 cases, and the formation energies by a mean 0.05 eV (4% of their mean size) and at most 0.20 eV, in 9 cases.", "With three times the starts, on the same potential, 1 of 119 states and 1 of 15 tops were new or over 0.05 eV lower."], "sites": [{"site_under_the_outermost_atoms_Å": 0.0, "the_guest_lies": "in the site", "formation_energy_eV": {"rev-vdW-DF2": 0.29, "RPBE": 0.27, "BEEF-vdW": 0.33, "r²SCAN+rVV10": 0.28, "range": "0.06 eV, 21% of their mean size", "signs": "agree"}, "energy_over_that_at_4.3_Å_eV": {"rev-vdW-DF2": -0.45, "RPBE": -0.47, "BEEF-vdW": -0.47, "r²SCAN+rVV10": -0.53, "range": "0.08 eV, 17% of their mean size", "signs": "agree"}, "in_rev-vdW-DF2": {"move_off_the_site_Å": 0.09, "height_over_the_clean_face's_outermost_atoms_Å": -0.09, "nearest_neighbours_Å": {"Rh": [2.52, 2.52, 2.52, 2.52, 2.63, 2.63], "Al": [3.0, 3.0, 3.0, 3.0]}, "bader_charge_e": 0.45, "largest_move_of_a_film_atom_Å": 0.07, "it_and_its_neighbours_Å": "Si 0.00 0.00 -0.09; Rh -2.42 0.68 -0.19; Rh 2.42 -0.68 -0.19; Rh -1.46 -2.06 -0.19; Rh 1.46 2.06 -0.19; Rh -0.49 1.40 -2.26; Rh 0.49 -1.40 -2.26; Al -1.00 2.83 0.00; Al 1.00 -2.83 0.00; Al 2.00 0.71 -2.21; Al -2.00 -0.71 -2.21"}}, {"site_under_the_outermost_atoms_Å": 2.2, "the_guest_lies": "in the site", "formation_energy_eV": {"rev-vdW-DF2": 0.48, "RPBE": 0.5, "BEEF-vdW": 0.55, "r²SCAN+rVV10": 0.52, "range": "0.07 eV, 14% of their mean size", "signs": "agree"}, "energy_over_that_at_4.3_Å_eV": {"rev-vdW-DF2": -0.27, "RPBE": -0.24, "BEEF-vdW": -0.24, "r²SCAN+rVV10": -0.29, "range": "0.05 eV, 19% of their mean size", "signs": "agree"}, "in_rev-vdW-DF2": {"move_off_the_site_Å": 0.01, "height_over_the_clean_face's_outermost_atoms_Å": -2.17, "nearest_neighbours_Å": {"Rh": [2.41, 2.41, 2.55, 2.55, 2.55, 2.55, 2.59, 2.59]}, "bader_charge_e": 0.84, "largest_move_of_a_film_atom_Å": 0.07, "it_and_its_neighbours_Å": "Si 0.00 0.00 -2.17; Rh 0.48 -1.37 -0.25; Rh -0.48 1.37 -0.25; Rh -2.45 0.69 -2.27; Rh 2.45 -0.69 -2.27; Rh -1.48 -2.08 -2.27; Rh 1.48 2.08 -2.27; Rh 0.49 -1.38 -4.30; Rh -0.49 1.38 -4.30"}}, {"site_under_the_outermost_atoms_Å": 4.3, "the_guest_lies": "in the site", "formation_energy_eV": {"rev-vdW-DF2": 0.75, "RPBE": 0.74, "BEEF-vdW": 0.8, "r²SCAN+rVV10": 0.81, "range": "0.07 eV, 9% of their mean size", "signs": "agree"}, "in_rev-vdW-DF2": {"move_off_the_site_Å": 0.0, "height_over_the_clean_face's_outermost_atoms_Å": -4.31, "nearest_neighbours_Å": {"Rh": [2.48, 2.48, 2.55, 2.55, 2.55, 2.55, 2.55, 2.55], "Al": [3.01, 3.01]}, "bader_charge_e": 0.77, "largest_move_of_a_film_atom_Å": 0.07, "it_and_its_neighbours_Å": "Si 0.00 0.00 -4.31; Rh -0.49 1.38 -2.31; Rh 0.49 -1.38 -2.31; Rh 2.45 -0.69 -4.34; Rh 1.47 2.08 -4.34; Rh -2.45 0.69 -4.34; Rh -1.47 -2.08 -4.34; Rh 0.49 -1.38 -6.40; Rh -0.49 1.38 -6.40; Al 1.00 -2.84 -4.32; Al -1.00 2.84 -4.32"}}], "run_times": ["rev-vdW-DF2 single points on a crystal at several volumes in VASP, 3 runs (1 to 2 atoms): 364 to 419 s each on 16 vCPUs (AMD EPYC).", "RPBE single points on a crystal at several volumes in VASP, 3 runs (1 to 2 atoms): 19 to 27 s each on 16 vCPUs (AMD EPYC).", "BEEF-vdW single points on a crystal at several volumes in VASP, 3 runs (1 to 2 atoms): 347 to 402 s each on 16 vCPUs (AMD EPYC).", "r²SCAN+rVV10 single points on a crystal at several volumes in VASP, 3 runs (1 to 2 atoms): 100 to 367 s each on 16 vCPUs (AMD EPYC).", "a search with the learned potential PET-MAD, 4 runs (72 atoms): 47 to 66 s each on 16 vCPUs (AMD EPYC).", "rev-vdW-DF2 relaxation of a slab in VASP, with the learned potential PET-MAD choosing the steps, 5 runs (72 atoms): 848 to 1,659 s each on 16 vCPUs (AMD EPYC).", "rev-vdW-DF2 single point on a slab in VASP, with Bader's charges by critic2, 4 runs (72 atoms): 408 to 779 s each on 16 vCPUs (AMD EPYC, Intel Xeon).", "RPBE, BEEF-vdW and r²SCAN+rVV10 single points on a slab in VASP, 4 runs (72 atoms): 3,142 to 5,113 s each on 16 vCPUs (AMD EPYC).", "rev-vdW-DF2 test for spin in VASP, 4 runs (72 atoms): 4,621 to 9,857 s each on 16 vCPUs (AMD EPYC, Intel Xeon)."]}